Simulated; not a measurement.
{"formula": "SrZnSnF6", "space_group": "P312", "property": "dielectric response", "method": {"name": "r²SCAN perturbation theory, at 0 K", "program": "dft", "known_error": "In our tests against measurements, in r²SCAN, electronic permittivities of main-group and closed-shell compounds were typically 4% too high (65 crystals)."}, "notes": ["The indices and the reflectance, at normal incidence, hold well below the gap and above the vibrations, and the polarisability is by Clausius and Mossotti's relation. A single permittivity is a mean over directions, and the single index and the reflectance follow from the mean electronic permittivity. The principal indices are listed lowest first, and the birefringence is their spread.", "Tensors have x along a and y in the plane of a and b, and a Born tensor is that of the atom at its site's listed position, with a row for each direction of the field.", "The listed frequencies are harmonic, at Γ and transverse, with each degenerate set given once, and a negative one is imaginary. Stability away from Γ wasn't calculated.", "The values leave out spin–orbit coupling.", "The remaining notes are on the crystal's structure and ground state.", "The gap of a halide in r²SCAN is typically 25 to 35% too narrow, by our tests."], "caution": "Some of these results are doubtful; see the notes after them.", "values": {"static_permittivity": null, "electronic_permittivity": 2.68, "ionic_permittivity": null, "refractive_index": 1.64, "principal_refractive_indices": [1.629, 1.642, 1.642], "birefringence": 0.013, "reflectance_below_the_gap": 0.058, "electronic_polarisability_Å3_per_formula_unit": 12.5, "static_permittivity_tensor": null, "electronic_permittivity_tensor": [[2.69, 0, 0], [0, 2.69, 0], [0, 0, 2.65]], "born_charges_e": [{"site": "Sr", "mean": 2.52, "tensor": [[2.67, 0, 0], [0, 2.67, 0], [0, 0, 2.2]]}, {"site": "Zn", "mean": 2.45, "tensor": [[2.47, 0, 0], [0, 2.47, 0], [0, 0, 2.42]]}, {"site": "Sn", "mean": 3.13, "tensor": [[3.13, 0, 0], [0, 3.13, 0], [0, 0, 3.15]]}, {"site": "F", "mean": -1.35, "tensor": [[-1.69, -0.17, 0.81], [-0.09, -1.06, 0.07], [0.82, 0.12, -1.29]]}], "infrared_active_frequencies_cm-1": [-79, 1, 94, 103, 112, 145, 177, 206, 225, 256, 286, 288, 320], "permittivity_that_each_adds": null, "other_optical_frequencies_cm-1": [213, 337, 412], "highest_polar_longitudinal_frequency_cm-1": 417}, "structure": {"cell": {"a": 5.808, "c": 4.974}, "sites": [["Sr", "1a", 0, 0, 0], ["Zn", "1c", "1/3", "2/3", 0], ["Sn", "1f", "2/3", "1/3", 0.5], ["F", "6l", 0.0329, 0.3791, 0.2282]], "relaxed_in": "r²SCAN", "starting_structure": "a calculated one from the Alexandria database"}, "ground_state": {"method": "r²SCAN", "program": "dft", "energy_above_hull_meV_per_atom": 151, "magnetic_order": "none"}, "notes_on_the_results": {"notes": ["The static permittivity is too unsure to count as a result. A vibration at Γ is imaginary, at 79i cm⁻¹, so in r²SCAN the crystal would distort, unless zero-point motion or heat holds it. The ions' response holds only at a minimum. Moving the atoms along the vibration at 79i cm⁻¹ would lower the space group to P3. From the electrons and the real vibrations alone, the static permittivity would be 97913 in the plane of a and b and 19.0 along c, with a mean of 65282. That leaves out a polar vibration that came out imaginary or at zero, so a real crystal's value may be far higher for a field along that vibration's dipole.", "The lowest optical vibration's kinetic energy is 70% F and 22% Sr, and the highest one's 100% F."]}, "run_times": {"this_property": ["r²SCAN DFPT Γ-point phonons, permittivity and Born charges with their ground state (9 atoms, 80 k-points, further k-points of its own for the field's response): 13 s on 16 vCPUs (Intel Xeon)."]}}